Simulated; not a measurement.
{"formula": "FeCo2RhN", "space_group": "P4/mmm", "property": "orbital make-up of the electronic states", "method": {"name": "r²SCAN, with Löwdin's projections of the states", "program": "our DFT code", "known_error": "In our tests on 61 crystals, our DFT code and VASP agreed within 0.05 eV on a centre and 1 point on a share nine times in ten, but another choice of orbitals often changes a share by 10 to 60% of itself, and typically moves a centre by 0.1 eV, or by 0.3 for an early metal's d and 0.7 for a metal's p."}, "notes": ["Our DFT code projects the states on free atoms' orbitals, made orthogonal by Löwdin's method, and our own script averages over energy, so counts and shares are approximate.", "A shell's centre is the mean energy of the middle 80% of its filled states, over all its element's atoms, and its marks are the means around their 10% and 90% points. Its count includes its share of the bonds, so a formally empty shell has one too.", "What a shell has below the lowest energy that is counted, as in the 2s bands of N, O and F, is left out, so its count can be short.", "Energies are from the Fermi level, and states are counted down to −12 eV. A shell may have gaps between its marks, so its centre is a mean and needn't be a level. Weight in a distant band can pull a mark far out, and the centre too.", "Densities of states are of both spins, and are converged to about 5%, except beside narrow peaks and in dips. Those at the Fermi level are averaged over about 0.1 eV, so beside a steep edge they take in its tail.", "The rest of the states lies in shells that aren't named, such as most elements' outer s, or in no orbital, as between the atoms. Most metals' empty p shells aren't projected on, so their neighbours' counts and shares take in part of that weight.", "The remaining notes are on the crystal's structure and ground state.", "r²SCAN can give a metal moments that are too large, or that the real one lacks, and can choose the wrong order."], "caution": "The crystal's structure or ground state is in some doubt; see the notes after the results.", "values": {"filled_shells": {"Fe 3d": {"electrons_per_atom": 6.5, "centre_eV": -3.45, "lower_mark_eV": -5.9, "upper_mark_eV": -1.1}, "Co 3d": {"electrons_per_atom": 7.6, "centre_eV": -2.58, "lower_mark_eV": -5.4, "upper_mark_eV": -0.7}, "Rh 4d": {"electrons_per_atom": 8.4, "centre_eV": -2.47, "lower_mark_eV": -4.6, "upper_mark_eV": -0.8}, "N 2p": {"electrons_per_atom": 4.4, "centre_eV": -6.82, "lower_mark_eV": -8.5, "upper_mark_eV": -2.5}}, "states_at_the_fermi_level_per_eV_per_atom": 0.6, "mean_states_per_eV_per_atom_in_ranges_from_the_fermi_level": {"−1.5 to 0 eV": 1.12, "−0.3 to 0 eV": 0.63, "0 to 0.3 eV": 0.62, "0 to 1.5 eV": 0.79}, "shares_at_the_fermi_level_percent": {"Co 3d": 52, "Rh 4d": 25, "Fe 3d": 14, "N 2p": 5, "the rest": 4}, "states_at_the_fermi_level_per_eV_per_atom_of_its_element": {"Fe 3d": 0.42, "Co 3d": 0.79, "Rh 4d": 0.75, "N 2p": 0.15}}, "structure": {"cell": {"a": 3.743, "c": 3.878}, "sites": [["Fe", "1a", 0, 0, 0], ["Co", "2e", 0, 0.5, 0.5], ["Rh", "1c", 0.5, 0.5, 0], ["N", "1b", 0, 0, 0.5]], "relaxed_in": "r²SCAN", "starting_structure": "a calculated one from the Alexandria database"}, "ground_state": {"method": "r²SCAN", "program": "our DFT code", "energy_above_hull_meV_per_atom": 56, "magnetic_order": "ferromagnetic"}, "notes_on_the_results": {"notes": ["Within 1.5 eV of the Fermi level the density of states, per eV and atom and averaged over about 0.1 eV, is highest (1.54) at −1.10 eV. Within 1.5 eV of the Fermi level it is lowest (0.50) at +0.55 eV.", "The remaining notes are on the crystal's structure and ground state.", "The ground state leaves out spin–orbit coupling, which is strong on Rh, and can change or remove the moments, and with them the order and any gap."]}, "run_times": {"this_property": ["Our DFT code, r²SCAN single point with density of states (5 atoms, 900 k-points, 5,508-point k-mesh for the density of states, spin-polarised): 19 s on 16 vCPUs (AMD EPYC)."]}}